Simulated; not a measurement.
{"formula": "ZnAl10O16", "space_group": "R3m", "property": "elastic stiffness", "method": {"name": "r²SCAN, from the stresses under strains of about 1% with the atoms relaxed, at 0 K", "program": "dft", "known_error": "In our tests of r²SCAN on semiconductors and insulators without moments, the bulk modulus was typically 6% from the measured one (167 crystals), and the shear modulus 4%, mostly too high (57)."}, "notes": ["The constants are the independent ones, in Voigt's notation, with x along a and y in the plane of a and b.", "The first three moduli are a polycrystal's, as Hill's means of Reuss's and Voigt's bounds, and they give the sound speeds and the Debye temperature. The hydrostatic bulk modulus is a single crystal's, in the limit of zero pressure. The minimum conductivity is Cahill's estimate of what vibrations alone would carry in the same solid fully disordered, at high temperature, and isn't the crystal's.", "An elastically stable crystal can still have unstable vibrations.", "The remaining notes are on the crystal's structure and ground state.", "The gap in r²SCAN is typically 20 to 30% too narrow, by our tests."], "structure": {"cell": {"a": 5.656, "c": 27.116}, "sites": [["Zn", "3a", 0, 0, 0.0002], ["Al", "3a", 0, 0, 0.1185], ["Al", "3a", 0, 0, 0.3118], ["Al", "3a", 0, 0, 0.5001], ["Al", "3a", 0, 0, 0.6213], ["Al", "9b", 0.1615, 0.8385, 0.8895], ["Al", "9b", 0.1686, 0.8314, 0.3968], ["O", "3a", 0, 0, 0.1874], ["O", "3a", 0, 0, 0.4344], ["O", "3a", 0, 0, 0.6878], ["O", "3a", 0, 0, 0.9273], ["O", "9b", 0.1542, 0.8458, 0.2676], ["O", "9b", 0.165, 0.835, 0.7629], ["O", "9b", 0.166, 0.834, 0.5237], ["O", "9b", 0.1875, 0.8125, 0.0217]], "relaxed_in": "r²SCAN", "starting_structure": "a calculated one from the Materials Project"}, "values": {"bulk_modulus_GPa": 212, "shear_modulus_GPa": 115, "young_modulus_GPa": 292, "poisson_ratio": 0.27, "elastically_stable": true, "elastic_constants_GPa": {"C11": 420, "C12": 132, "C13": 105, "C33": 387, "C44": 89.8, "C14": -37.4}, "density_g_per_cm3": 3.92, "hydrostatic_bulk_modulus_GPa": 211, "bulk_modulus_bounds_GPa": [211, 212], "shear_modulus_bounds_GPa": [106, 124], "universal_anisotropy_index": 0.84, "bulk_over_shear_modulus": 1.84, "young_moduli_along_x_y_z_GPa": [339, 339, 348], "linear_compressibilities_along_x_y_z_per_TPa": [1.47, 1.47, 1.79], "longitudinal_sound_speed_km_per_s": 9.65, "transverse_sound_speed_km_per_s": 5.41, "mean_sound_speed_km_per_s": 6.03, "debye_temperature_K": 854, "minimum_lattice_thermal_conductivity_W_per_m_K": 2.6}, "ground_state": {"method": "r²SCAN", "program": "dft", "energy_above_hull_meV_per_atom": 29, "magnetic_order": "none"}, "run_times": {"this_property": ["r²SCAN relaxation in a fixed cell for the elastic constants, 5 runs (27 atoms, 108 k-points): from 9 s (2 steps) to 31 s (5 steps) on 16 vCPUs (AMD EPYC), summing to 2.0 min."]}}